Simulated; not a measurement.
{"formula": "LuPt3", "space_group": "Pm-3m", "property": "a structure, formation energy and energy above competing phases from up to four learned potentials", "method": {"name": "a look by learned potentials, starting from the crystal as relaxed in r²SCAN", "program": "UPET 0.3.1; MACE 0.3.16; ASE 3.30", "run_in": "the learned potential PET-MAD", "as_run": ["Learned potentials relaxed the crystal again, with its symmetry kept, so the structure and all values here come from their relaxations and not from DFT's. They give no moments and no gap. This is PET-MAD's structure."], "in_general": "Up to four learned potentials, and not DFT, relax the crystal, its elements and its likeliest competing phases: PET-MAD 1.6 and PET-OMATPES, which learned r²SCAN, and PET-OMat and MACE-MPA-0, which learned PBE. The first that suits it gives the values. None has dispersion or tells magnetic orders apart. For nine in ten dense, nonmagnetic crystals, volume was within 1% of r²SCAN's, and energy above competing phases within 25 meV per atom. ASE relaxes each structure, and our own scripts compare their energies. A gas is taken as a solid, with a fixed correction to r²SCAN's gas in the potentials that learned that functional."}, "notes": ["potential | learned from | space group | volume (Å³ per atom) | formation energy (eV per atom) | height above the lowest mixture (meV per atom)", "Fixed settings of the potentials' relaxations of a crystal and its competing phases, unless a run says otherwise: BFGS moves the atoms and the cell together, in steps of up to 0.15 Å, until the forces are under 0.003 eV/Å or ten energies in a row lie within 0.04 meV per atom. It stops after 300 steps, or fewer in a cell of over 20 atoms, and has then settled only if its energy moved by under 2 meV per atom in the last fifth of those steps."], "structure": {"cell": {"a": 4.052}, "sites": [["Lu", "1a", 0, 0, 0], ["Pt", "3c", 0, 0.5, 0.5]], "relaxed_in": "r²SCAN", "starting_structure": "a measured one from the Crystallography Open Database"}, "values": {"volume_in_a_learned_potential_at_its_own_relaxed_structure_in_Å³_per_atom": 16.74, "formation_energy_in_a_learned_potential_at_its_own_relaxed_structures_in_eV_per_atom": -1.134, "energy_above_competing_phases_in_a_learned_potential_at_its_own_relaxed_structures_in_meV_per_atom": -179}, "notes_on_the_results": {"notes": ["Learned potentials relaxed the crystal again, with its symmetry kept, so the structure and all values here come from their relaxations and not from DFT's. They give no moments and no gap. This is PET-MAD's structure.", "Relaxed LuPt₃: space group Pm-3m, 4 atoms in the primitive cell, 16.74 Å³ per atom, 18.85 g/cm³", "{\"group\": \"Pm-3m\", \"cell\": {\"a\": 4.061}, \"sites\": [[\"Lu\", \"1a\", 0, 0, 0], [\"Pt\", \"3c\", 0, 0.5, 0.5]]}", "Neighbours: Lu has 12 Pt at 2.87 Å [cuboctahedron]. Pt has 4 Lu at 2.87 Å and 8 Pt at 2.87 Å [cuboctahedron].", "PET-MAD | r²SCAN | Pm-3m | 16.74 | −1.134 | −179", "PET-OMATPES | r²SCAN | Pm-3m | 16.57 | −1.182 | −177", "PET-OMat | PBE | Pm-3m | 16.87 | −1.092 | −177", "MACE-MPA-0 | PBE | Pm-3m | 17.07 | −1.098 | −175", "Each potential's energies are on its own scale. It relaxed the elements too, and the listed phases that were likeliest to compete: 3 compounds of other formulas. In PET-MAD the energy above these competing phases is −179 meV per atom, which is the height above the mixture.", "In each potential, the lowest mixture is 60% LuPt₅ (from Alexandria, space group Cmmm) and 40% Lu₃Pt₅ (structure by analogy, space group Cmcm), by atoms.", "Relaxing the crystal took 2 steps in PET-MAD, 2 steps in PET-OMATPES (from PET-MAD's result), 2 steps in PET-OMat and 3 steps in MACE-MPA-0."]}, "run_times": {"this_calculation": ["The learned potentials MACE-MPA-0, PET-MAD, PET-OMat and PET-OMATPES, relaxation in each, 8 runs: from 17 s (4 atoms) to 33 s (16 atoms) on 4 vCPUs (AMD EPYC), summing to 3.6 min."]}}